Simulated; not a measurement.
{"formula": "LaNdCu2O2S2", "space_group": "P4mm", "property": "effective masses", "method": {"name": "r²SCAN without spin–orbit coupling or phonons, as the bare bands' conductivity masses, averaged over each edge's carriers at 300 K", "program": "Our DFT code and BoltzTraP2 26.3.1", "known_error": "We have no test with 4f electrons in the core, and in our tests against HSE06 with spin–orbit coupling, r²SCAN's mean masses were 8% off for the electrons of 12 semiconductors and 13% off for the holes of nine, which were mostly too light."}, "notes": ["A carrier's mass is the harmonic mean over directions.", "The distance to the next band is the least at one k-point, among the states within 0.1 eV of the edge.", "Real 4f levels, which are left out, can lie within the gap, and then take the place of a band edge.", "The remaining notes are on the crystal's structure and ground state.", "Nd is calculated as trivalent, with its 4f electrons held in the core, so their moment and levels are left out. Its PAW file is pslibrary's, regenerated with an added f projector that was set by agreement with VASP.", "r²SCAN binds monovalent Cu in oxides too weakly against divalent Cu and the metal, by about 0.1 eV for each Cu atom in our test against measurement. So it makes Cu₂O unstable against CuO and Cu, though the real one is stable.", "r²SCAN puts Cu's and Ag's filled d levels too high, so such a compound's gap is typically 0.6 to 1.1 eV too narrow, and can close."], "structure": {"cell": {"a": 3.954, "c": 8.491}, "sites": [["La", "1a", 0, 0, 0], ["Nd", "1b", 0.5, 0.5, 0.2941], ["Cu", "2c", 0.5, 0, 0.6438], ["O", "2c", 0.5, 0, 0.15], ["S", "1a", 0, 0, 0.4834], ["S", "1b", 0.5, 0.5, 0.8052]], "relaxed_in": "r²SCAN", "starting_structure": "a calculated one from the Open Quantum Materials Database"}, "values": {"electron_mass_mₑ": 0.61, "electron_masses_by_direction_mₑ": {"in the ab plane": 0.44, "along c": 2.7}, "electron_density_of_states_mass_mₑ": 1.1, "effective_density_of_conduction_states_at_300_K_per_cm3": 2.7e+19, "conduction_bottom_at": "Γ", "distance_to_the_next_conduction_band_eV": 0.01, "hole_mass_mₑ": 1.2, "hole_masses_by_direction_mₑ": {"in the ab plane": 0.9, "along c": 5.0}, "hole_density_of_states_mass_mₑ": 2.6, "effective_density_of_valence_states_at_300_K_per_cm3": 1.1e+20, "valence_top_at": "Γ", "distance_to_the_next_valence_band_eV": 0.0}, "ground_state": {"method": "r²SCAN", "program": "our DFT code", "energy_above_hull_meV_per_atom": 5, "magnetic_order_without_4f_moments": "none"}, "notes_on_the_results": {"notes": ["Two bands meet at the valence top, to within 5 meV."]}, "run_times": {"this_property": ["Our DFT code, r²SCAN single point with band energies, 5 runs (8 atoms, 64 k-points): from 8 s (bands at 1 k-point) to 20 s (bands at 121 k-points) on 4 vCPUs (Intel Xeon), summing to 68 s.", "Our DFT code, r²SCAN single point with band energies, 2 runs (8 atoms, 64 k-points, bands at 320 k-points): 9 to 11 s each on 16 vCPUs (Intel Xeon).", "BoltzTraP2, band interpolation and Boltzmann transport (8 atoms, 6 bands, 445 irreducible k-points): 14 s on 4 vCPUs (AMD EPYC).", "Together these used 11 vCPU-minutes."]}}